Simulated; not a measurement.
{"series": "Ions by the loss of thf from MCl2(thf), in the gas", "what_changes": "the central atom, M", "about": "These values are gathered from the members' own records, and the series may have further members that aren't given here. A pair of members is compared in the methods that have both. The methods disagree on it if two put it in opposite orders, each by more than any stated margin, and it's otherwise too close to tell if one is within that margin. Signs are counted likewise. A percentage is null where the mean size is within the margin. Agreement between methods doesn't show that they're right.", "quantities": [{"quantity": "the threshold at 0 K of dissociative ionisation, in eV", "methods_and_checks": ["A threshold is the least energy that an electron has to bring for the parts at rest, with no barrier or resonance calculated, and a negative one means that the step gives out energy. Single points in PySCF, in a triple-zeta basis with diffuse functions (quadruple zeta for CCSD(T)), on ωB97X-D3(BJ) structures, with a shared spin–orbit shift and, unless the value is vertical, zero-point energy. A member may never have been made. Each ion has the lowest form that any start reached. Other isomers weren't searched for, and may lie lower. The check that follows covers only the members that are marked as within it. On 16 measured thresholds of dissociative ionisation (of halomethanes, three hydrides and three carbonyls), ωB97M-V is off by a mean of 0.25 eV (2.1%), which passes the limit of 3% that was set beforehand, as do its trends."], "members": [{"member": "e⁻ + CoCl2(thf) → CoCl2⁺ + THF + 2 e⁻", "ωB97M-V": 11.83, "PBE0-D3(BJ)": 11.38, "r²SCAN-D4": 10.94, "B2GP-PLYP-D3(BJ)": 11.7}, {"member": "e⁻ + NiCl2(thf) → NiCl2⁺ + THF + 2 e⁻", "note": "The methods disagree on the spin of NiCl2⁺: in CCSD(T) the quartet, at the neutral's structure, is 0.12 eV below the relaxed doublet that is given, in electronic energy. The methods disagree on the spin of NiCl2⁺: the quartet is lower in PBE0-D3(BJ) and r²SCAN-D4, by up to 0.57 eV. The relaxed NiCl2⁺ is taken as the doublet in every method. In ωB97M-V, NiCl2⁺ is a mixture of spins (⟨S²⟩ is 1.50, against 0.75 for a pure doublet), and no energy is corrected for that.", "ωB97M-V": 12.44, "PBE0-D3(BJ)": 12.26, "r²SCAN-D4": 12.33, "B2GP-PLYP-D3(BJ)": 12.59}, {"member": "e⁻ + ZnCl2(thf) → ZnCl2⁺ + THF + 2 e⁻", "ωB97M-V": 12.53, "PBE0-D3(BJ)": 12.2, "r²SCAN-D4": 12.04, "B2GP-PLYP-D3(BJ)": 12.54}, {"member": "e⁻ + SiCl2(thf) → SiCl2⁺ + THF + 2 e⁻", "ωB97M-V": 10.44, "PBE0-D3(BJ)": 10.27, "r²SCAN-D4": 10.15, "B2GP-PLYP-D3(BJ)": 10.34, "CCSD(T)": 10.44}, {"member": "e⁻ + GeCl2(thf) → GeCl2⁺ + THF + 2 e⁻", "ωB97M-V": 10.95, "PBE0-D3(BJ)": 10.81, "r²SCAN-D4": 10.81, "B2GP-PLYP-D3(BJ)": 10.95}, {"member": "e⁻ + SnCl2(thf) → SnCl2⁺ + THF + 2 e⁻", "ωB97M-V": 10.84, "PBE0-D3(BJ)": 10.68, "r²SCAN-D4": 10.7, "B2GP-PLYP-D3(BJ)": 10.9}], "agreement": {"margin": 0.05, "all methods": {"on_each_member's_sign": {"agree": 6, "disagree": 0}, "on_each_pair's_order": {"agree": 13, "disagree": 1, "too_close_to_tell": 1}}, "PBE0-D3(BJ) against ωB97M-V": {"on_each_member's_sign": {"agree": 6, "disagree": 0}, "on_each_pair's_order": {"agree": 14, "disagree": 1}, "mean_difference": -0.238, "mean_absolute_difference_as_percent_of_the_mean_size": 2.1, "mean_absolute_difference_in_changes_between_members_as_percent_of_their_mean_size": 12.8}, "r²SCAN-D4 against ωB97M-V": {"on_each_member's_sign": {"agree": 6, "disagree": 0}, "on_each_pair's_order": {"agree": 14, "disagree": 1}, "mean_difference": -0.343, "mean_absolute_difference_as_percent_of_the_mean_size": 3.0, "mean_absolute_difference_in_changes_between_members_as_percent_of_their_mean_size": 31.6}, "B2GP-PLYP-D3(BJ) against ωB97M-V": {"on_each_member's_sign": {"agree": 6, "disagree": 0}, "on_each_pair's_order": {"agree": 13, "disagree": 0, "too_close_to_tell": 2}, "mean_difference": -0.00167, "mean_absolute_difference_as_percent_of_the_mean_size": 0.7, "mean_absolute_difference_in_changes_between_members_as_percent_of_their_mean_size": 11.7}}}, {"quantity": "the threshold at 0 K of dissociative attachment, with the electron on what remains, in eV", "methods_and_checks": ["A threshold is the least energy that an electron has to bring for the parts at rest, with no barrier or resonance calculated, and a negative one means that the step gives out energy. Single points in PySCF, in a triple-zeta basis with diffuse functions (quadruple zeta for CCSD(T)), on ωB97X-D3(BJ) structures, with a shared spin–orbit shift and, unless the value is vertical, zero-point energy. A member may never have been made. Each ion has the lowest form that any start reached. Other isomers weren't searched for, and may lie lower. Thresholds of attachment aren't checked against measurements."], "members": [{"member": "e⁻ + CoCl2(thf) → CoCl2⁻ + THF", "note": "In the reference determinant of B2GP-PLYP-D3(BJ), CoCl2⁻ is a mixture of spins (⟨S²⟩ is 2.17, against 2.00 for a pure triplet), which makes B2GP-PLYP-D3(BJ) less sure.", "ωB97M-V": -1.53, "PBE0-D3(BJ)": -1.44, "r²SCAN-D4": -1.54, "B2GP-PLYP-D3(BJ)": -1.62}, {"member": "e⁻ + NiCl2(thf) → NiCl2⁻ + THF", "ωB97M-V": -1.9, "PBE0-D3(BJ)": -1.83, "r²SCAN-D4": -1.65, "B2GP-PLYP-D3(BJ)": -2.27}, {"member": "e⁻ + ZnCl2(thf) → ZnCl2⁻ + THF", "ωB97M-V": -0.3, "PBE0-D3(BJ)": -0.38, "r²SCAN-D4": -0.41, "B2GP-PLYP-D3(BJ)": -0.24}, {"member": "e⁻ + SiCl2(thf) → SiCl2⁻ + THF", "ωB97M-V": -0.27, "PBE0-D3(BJ)": -0.49, "r²SCAN-D4": -0.53, "B2GP-PLYP-D3(BJ)": -0.32, "CCSD(T)": -0.35}, {"member": "e⁻ + GeCl2(thf) → GeCl2⁻ + THF", "ωB97M-V": -0.6, "PBE0-D3(BJ)": -0.7, "r²SCAN-D4": -0.71, "B2GP-PLYP-D3(BJ)": -0.56}, {"member": "e⁻ + SnCl2(thf) → SnCl2⁻ + THF", "ωB97M-V": -0.7, "PBE0-D3(BJ)": -0.78, "r²SCAN-D4": -0.78, "B2GP-PLYP-D3(BJ)": -0.63}], "agreement": {"margin": 0.05, "all methods": {"on_each_member's_sign": {"agree": 6, "disagree": 0}, "on_each_pair's_order": {"agree": 14, "disagree": 0, "too_close_to_tell": 1}}, "PBE0-D3(BJ) against ωB97M-V": {"on_each_member's_sign": {"agree": 6, "disagree": 0}, "on_each_pair's_order": {"agree": 14, "disagree": 0, "too_close_to_tell": 1}, "mean_difference": -0.0533, "mean_absolute_difference_as_percent_of_the_mean_size": 12.1, "mean_absolute_difference_in_changes_between_members_as_percent_of_their_mean_size": 17.3}, "r²SCAN-D4 against ωB97M-V": {"on_each_member's_sign": {"agree": 6, "disagree": 0}, "on_each_pair's_order": {"agree": 14, "disagree": 0, "too_close_to_tell": 1}, "mean_difference": -0.0533, "mean_absolute_difference_as_percent_of_the_mean_size": 15.5, "mean_absolute_difference_in_changes_between_members_as_percent_of_their_mean_size": 24.1}, "B2GP-PLYP-D3(BJ) against ωB97M-V": {"on_each_member's_sign": {"agree": 6, "disagree": 0}, "on_each_pair's_order": {"agree": 14, "disagree": 0, "too_close_to_tell": 1}, "mean_difference": -0.0567, "mean_absolute_difference_as_percent_of_the_mean_size": 12.8, "mean_absolute_difference_in_changes_between_members_as_percent_of_their_mean_size": 22.9}}}]}